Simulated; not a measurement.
{"formula": "Nb2Rh2InSb", "space_group": "I-42d", "property": "elastic stiffness", "method": {"name": "r²SCAN, from the stresses under strains of about 1% with the atoms relaxed, at 0 K", "program": "dft", "known_error": "In our tests of r²SCAN on semiconductors and insulators without moments, the bulk modulus was typically 6% from the measured one (167 crystals), and the shear modulus 4%, mostly too high (57)."}, "notes": ["The constants are the independent ones, in Voigt's notation, with x along a and y in the plane of a and b.", "The first three moduli are a polycrystal's, as Hill's means of Reuss's and Voigt's bounds, and they give the sound speeds and the Debye temperature. The hydrostatic bulk modulus is a single crystal's, in the limit of zero pressure. The minimum conductivity is Cahill's estimate of what vibrations alone would carry in the same solid fully disordered, at high temperature, and isn't the crystal's.", "An elastically stable crystal can still have unstable vibrations.", "The values leave out spin–orbit coupling.", "The remaining notes are on the crystal's structure and ground state.", "In an intermetallic compound, boride, carbide or silicide of a transition metal, the gap in r²SCAN can be too wide as well as too narrow."], "values": {"bulk_modulus_GPa": 167, "shear_modulus_GPa": 67.4, "young_modulus_GPa": 178, "poisson_ratio": 0.32, "elastically_stable": true, "elastic_constants_GPa": {"C11": 253, "C12": 124, "C13": 125, "C33": 252, "C44": 69.3, "C66": 70.0}, "density_g_per_cm3": 8.91, "hydrostatic_bulk_modulus_GPa": 167, "bulk_modulus_bounds_GPa": [167, 167], "shear_modulus_bounds_GPa": [67.3, 67.4], "universal_anisotropy_index": 0.01, "bulk_over_shear_modulus": 2.48, "young_moduli_along_x_y_z_GPa": [172, 172, 169], "linear_compressibilities_along_x_y_z_per_TPa": [1.99, 1.99, 2.0], "longitudinal_sound_speed_km_per_s": 5.37, "transverse_sound_speed_km_per_s": 2.75, "mean_sound_speed_km_per_s": 3.08, "debye_temperature_K": 341, "minimum_lattice_thermal_conductivity_W_per_m_K": 0.83}, "structure": {"cell": {"a": 6.16, "c": 12.345}, "sites": [["Nb", "8c", 0, 0, 0.2467], ["Rh", "8d", 0.2591, 0.25, 0.125], ["In", "4a", 0, 0, 0], ["Sb", "4b", 0, 0, 0.5]], "relaxed_in": "r²SCAN", "starting_structure": "a calculated one from the Open Quantum Materials Database"}, "ground_state": {"method": "r²SCAN", "program": "dft", "energy_above_hull_meV_per_atom": 0, "magnetic_order": "none"}, "run_times": {"this_property": ["r²SCAN relaxation in a fixed cell for the elastic constants, 4 runs (12 atoms, 11×11×11 k-mesh, 5 steps): 3.0 to 7.0 min each on 16 vCPUs (AMD EPYC), summing to 19 min."]}}